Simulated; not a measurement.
{"formula": "KTlH2Cl4", "space_group": "I422", "property": "effective masses", "method": {"name": "r²SCAN without spin–orbit coupling or phonons, as the bare bands' conductivity masses, averaged over each edge's carriers at 300 K", "program": "The DFT code and BoltzTraP2 26.3.1", "known_error": "Without spin–orbit coupling, masses in compounds of Tl, Pb, Bi, Po or At can be far off, and in our tests on two lead chalcogenides were about four times the measured ones or more."}, "notes": ["A carrier's mass is the harmonic mean over directions.", "The distance to the next band is the least at one k-point, among the states within 0.1 eV of the edge.", "Spin–orbit coupling on its heavy atoms can change the masses markedly.", "Coordinates of k are in the reciprocal axes of the conventional cell.", "The remaining notes are on the crystal's structure and ground state.", "Without spin–orbit coupling, the gap in r²SCAN of a halide of Tl or Pb is typically about 10% too narrow.", "With spin–orbit coupling a gap in r²SCAN is usually too narrow, so it needn't be nearer the real one than the gap without."], "structure": {"cell": {"a": 6.995, "c": 7.899}, "sites": [["K", "2a", 0, 0, 0], ["Tl", "2b", 0, 0, 0.5], ["H", "4d", 0, 0.5, 0.25], ["Cl", "8j", 0.3427, 0.8427, 0.25]], "relaxed_in": "r²SCAN", "starting_structure": "a guess, made by putting other elements into another crystal's structure, and relaxing or resizing it with learned potentials"}, "values": {"electron_mass_mₑ": 0.62, "electron_masses_by_direction_mₑ": {"in the ab plane": 0.64, "along c": 0.59}, "electron_density_of_states_mass_mₑ": 1.1, "effective_density_of_conduction_states_at_300_K_per_cm3": 2.8e+19, "conduction_bottom_at": "zone-boundary point k = (0.5, 0.5, 0)", "distance_to_the_next_conduction_band_eV": 0.75, "hole_mass_mₑ": 0.81, "hole_masses_by_direction_mₑ": {"in the ab plane": 0.98, "along c": 0.59}, "hole_density_of_states_mass_mₑ": 0.79, "effective_density_of_valence_states_at_300_K_per_cm3": 1.8e+19, "valence_top_at": "zone-boundary point k = (0, 0, 1)", "distance_to_the_next_valence_band_eV": 0.96}, "ground_state": {"method": "r²SCAN", "program": "dft", "energy_above_hull_meV_per_atom": 1, "magnetic_order": "none"}, "run_times": {"this_property": ["r²SCAN single point with band energies, 2 runs (8 atoms, 75 k-points): 7 s (bands at 21 k-points) and 8 s (bands at 40 k-points) on 4 vCPUs (AMD EPYC).", "r²SCAN single point with band energies, 4 runs (8 atoms, 75 k-points): from 8 s (bands at 320 k-points) to 11 s (bands at 194 k-points) on 16 vCPUs (AMD EPYC), summing to 37 s.", "BoltzTraP2, band interpolation and Boltzmann transport (8 atoms, 3 bands, 390 irreducible k-points): 13 s on 4 vCPUs (AMD EPYC).", "Together these used 12 vCPU-minutes."]}}